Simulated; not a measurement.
{"formula": "Ba3Au2Zn2Sb4", "space_group": "P-3m1", "property": "band gap", "method": {"name": "HSE06, without phonons or spin–orbit coupling, but for the values that name the coupling", "program": "dft", "known_error": "In our tests HSE06 closed several narrow gaps, of up to 0.3 eV, and an optical one of 0.75 eV. A zero can also be false where the real crystal has a lower symmetry."}, "caution": "The crystal's structure or ground state is in some doubt; see the notes after the results.", "values": {"band_gap_eV": 0.0, "band_gap_with_spin_orbit_eV": 0.0}, "structure": {"cell": {"a": 4.702, "c": 17.201}, "sites": [["Ba", "1a", 0, 0, 0], ["Ba", "2c", 0, 0, 0.2748], ["Au", "2d", "1/3", "2/3", 0.1382], ["Zn", "2d", "1/3", "2/3", 0.5619], ["Sb", "2d", "1/3", "2/3", 0.4016], ["Sb", "2d", "1/3", "2/3", 0.8634]], "relaxed_in": "r²SCAN+rVV10", "starting_structure": "a calculated one, made by putting other elements into a structure from the Materials Project or the Crystallography Open Database and relaxing it with the learned potential PET-OMat"}, "ground_state": {"method": "r²SCAN+rVV10", "program": "dft", "energy_above_hull_meV_per_atom": 33, "band_gap_eV": 0.0, "band_gap_with_spin_orbit_eV": 0.0, "magnetic_order": "none"}, "notes_on_the_results": {"notes": ["The valence and conduction bands overlap, by at least 0.21 eV.", "When HSE06 is made self-consistent with spin–orbit coupling, any gap is still under 0.05 eV.", "The remaining notes are on the crystal's structure and ground state.", "The ground state's bands, in r²SCAN+rVV10, touch or overlap only slightly, and that functional can close a real gap."]}, "run_times": {"this_property": ["HSE06 single point with band energies (11 atoms, 72 k-points, bands at 4 k-points): 49 s on 16 vCPUs (AMD EPYC).", "HSE06+SOC single point with band energies (11 atoms, 72 k-points, bands at 2 k-points): 4.4 min on 32 vCPUs (AMD EPYC).", "Together these used 2.6 vCPU-hours."]}}